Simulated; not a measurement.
{"conductor": "Ta2N (anti-CdI2 type)", "space_group": "P-3m1 (164)", "shape": "a free-standing (0001) film with both faces ending in Ta that, as cut, lies 1.26 Å above the next layer, of N", "atoms_in_the_bare_cut's_repeat": "Ta4N2", "nominal_thickness_nm_at_r²SCAN's_lattice": 0.98, "series": ["The (0001) films of Ta2N (anti-CdI2 type) with both faces ending in Ta that, as cut, lies 1.26 Å above the next layer, of N", "Conductors' bare films of about 1.15 nm in thickness"], "about": "The ballistic conductance counts the channels that are open along the current, with the atoms at rest. It's the most that this perfect periodic structure could pass, with ideal contacts, and isn't a resistivity: a real line conducts far less once it's longer than a mean free path, and roughness can scatter its surface's states most.", "method": "Plane-wave PAW DFT in VASP, in r²SCAN, PBEsol, RPBE and PBEsol+SOC, at 450 eV, with the datasets N and Ta_pv, about 15 Å of vacuum and no dipole correction. The structure is r²SCAN's, and in PBEsol and RPBE it's scaled evenly to that method's own bulk volume, without being relaxed again. PBEsol+SOC adds spin–orbit coupling to PBEsol's converged potential, without further self-consistency. The self-consistent run, which gives the work function, has a Gaussian smearing of 0.06 eV, and k-points that span 60 Å or more. In its fixed potential we took the bands and their slopes at 883 k-points in r²SCAN, on a mesh that is 4 times as fine near the Fermi level. Our own script then continued each level linearly across its cell of that mesh, found the chemical potential at 300 K, and averaged the number of open channels over the electrons' energies. The bulk's values are calculated likewise, along the same direction. The nominal thickness is that of a layer that holds the conductor's atoms at the bulk's mean volume for an atom. The excess energy is at 0 K, over as much of the bulk crystal as its atoms make. 1 fΩ m² is 10⁻¹⁵ Ω m², and one quantum is 77.5 µS.", "structure_found_by": "It's a flat cut through the crystal. It keeps r²SCAN's bulk lattice along its plane, in the shortest repeat. PBEsol relaxed all its atoms, both as cut and from a shaken start with no symmetry. The shaken one ended no lower, to within 4 meV, so r²SCAN then relaxed the other. Longer repeats and other packings weren't searched, so it needn't be the lowest form, and a real film might reconstruct or break up. r²SCAN's relaxation has 0.1 eV of smearing, and k-points that span 40 Å or more. With those it also tried a start with parallel moments and one with mixed signs. No moment of 0.1 μB stayed that lowers the cell by 3 meV, so the final runs start with no spin.", "tests": "Our sums gave free electrons' exact conductance within 1% in one, two and three dimensions, but they can miscount at a node or a small gap, usually upwards, unless the mesh there is very fine. Several metals' bulk conductances are within about 1% of those that a second code, our DFT code, gave by another method, and CoSi's and CuAl2's within 3%. A finer mesh moved most tested bulks' by at most about 1%. In seven films, of Cu, Ru, Mo, NiAl, MoP, CoSi and NbAs, a cutoff of 600 eV, 5 Å more vacuum, denser k-points or a finer mesh for the bands moved r²SCAN's conductance by at most 1.1%, its excess energy by 0.4% and its work function by 0.03 eV (0.7%). ", "lab_check": "The conductance hasn't been checked against measurements. The work functions missed our check, on 24 clean faces of ten elements, in films of 1.5 nm or more, against Derry, Kern and Worth's recommended values (as arXiv:1902.07811 quotes them). On average r²SCAN's were 0.28 eV (5.9%) off, PBEsol's 0.20 eV (4.2%) and RPBE's 0.41 eV (8.7%), mostly too low, where our mark was 5%. Their changes between faces were 38 to 43% off, against a mark of 35%, though about 89% had the right sign.", "results": {"r²SCAN": {"ballistic_conductance_along": {"[11-20]": {"in_quanta_of_2e2_over_h_per_nm_of_width": 7.42, "per_area_of_the_cross_section_per_fOhm_m2": 0.587, "the_bulk's_per_fOhm_m2": 0.703, "over_the_bulk's": 0.835, "quanta_with_the_chemical_potential_shifted_by_eV": {"-0.2": 7.55, "-0.1": 6.52, "+0.1": 7.57, "+0.2": 6.7}, "conductivity_over_the_bulk's_if_all_states_had_one_lifetime": 0.656}, "[1-100]": {"in_quanta_of_2e2_over_h_per_nm_of_width": 7.1, "per_area_of_the_cross_section_per_fOhm_m2": 0.562, "the_bulk's_per_fOhm_m2": 0.706, "over_the_bulk's": 0.796, "quanta_with_the_chemical_potential_shifted_by_eV": {"-0.2": 7.35, "-0.1": 6.21, "+0.1": 7.29, "+0.2": 6.63}, "conductivity_over_the_bulk's_if_all_states_had_one_lifetime": 0.656}}, "density_of_states_at_the_chemical_potential_per_eV_and_atom_of_the_conductor": 0.373, "the_bulk's_density_of_states": 0.38, "work_function_eV": 4.94, "excess_energy_eV_per_atom": 0.528, "excess_energy_per_nominal_surface_J_m2": 3.1}, "PBEsol": {"lengths_scaled_by": 0.9957, "ballistic_conductance_along": {"[11-20]": {"in_quanta_of_2e2_over_h_per_nm_of_width": 8.51, "per_area_of_the_cross_section_per_fOhm_m2": 0.677, "the_bulk's_per_fOhm_m2": 0.692, "over_the_bulk's": 0.978, "quanta_with_the_chemical_potential_shifted_by_eV": {"-0.2": 11.5, "-0.1": 10.5, "+0.1": 8.37, "+0.2": 8.48}, "conductivity_over_the_bulk's_if_all_states_had_one_lifetime": 0.749}, "[1-100]": {"in_quanta_of_2e2_over_h_per_nm_of_width": 8.35, "per_area_of_the_cross_section_per_fOhm_m2": 0.663, "the_bulk's_per_fOhm_m2": 0.697, "over_the_bulk's": 0.951, "quanta_with_the_chemical_potential_shifted_by_eV": {"-0.2": 11.3, "-0.1": 10.3, "+0.1": 8.2, "+0.2": 8.28}, "conductivity_over_the_bulk's_if_all_states_had_one_lifetime": 0.749}}, "density_of_states_at_the_chemical_potential_per_eV_and_atom_of_the_conductor": 0.504, "the_bulk's_density_of_states": 0.377, "work_function_eV": 4.98, "excess_energy_eV_per_atom": 0.546, "excess_energy_per_nominal_surface_J_m2": 3.23}, "RPBE": {"lengths_scaled_by": 1.009, "ballistic_conductance_along": {"[11-20]": {"in_quanta_of_2e2_over_h_per_nm_of_width": 7.64, "per_area_of_the_cross_section_per_fOhm_m2": 0.599, "the_bulk's_per_fOhm_m2": 0.679, "over_the_bulk's": 0.882, "quanta_with_the_chemical_potential_shifted_by_eV": {"-0.2": 10.6, "-0.1": 8.22, "+0.1": 7.8, "+0.2": 7.85}, "conductivity_over_the_bulk's_if_all_states_had_one_lifetime": 0.707}, "[1-100]": {"in_quanta_of_2e2_over_h_per_nm_of_width": 7.39, "per_area_of_the_cross_section_per_fOhm_m2": 0.58, "the_bulk's_per_fOhm_m2": 0.682, "over_the_bulk's": 0.85, "quanta_with_the_chemical_potential_shifted_by_eV": {"-0.2": 10.5, "-0.1": 8.02, "+0.1": 7.57, "+0.2": 7.68}, "conductivity_over_the_bulk's_if_all_states_had_one_lifetime": 0.707}}, "density_of_states_at_the_chemical_potential_per_eV_and_atom_of_the_conductor": 0.406, "the_bulk's_density_of_states": 0.4, "work_function_eV": 4.74, "excess_energy_eV_per_atom": 0.487, "excess_energy_per_nominal_surface_J_m2": 2.8}, "PBEsol+SOC": {"lengths_scaled_by": 0.9957, "ballistic_conductance_along": {"[11-20]": {"in_quanta_of_2e2_over_h_per_nm_of_width": 7.92, "per_area_of_the_cross_section_per_fOhm_m2": 0.629, "the_bulk's_per_fOhm_m2": 0.655, "over_the_bulk's": 0.961, "quanta_with_the_chemical_potential_shifted_by_eV": {"-0.2": 10.8, "-0.1": 9.25, "+0.1": 8.07, "+0.2": 8.15}, "conductivity_over_the_bulk's_if_all_states_had_one_lifetime": 0.729}, "[1-100]": {"in_quanta_of_2e2_over_h_per_nm_of_width": 7.82, "per_area_of_the_cross_section_per_fOhm_m2": 0.621, "the_bulk's_per_fOhm_m2": 0.659, "over_the_bulk's": 0.942, "quanta_with_the_chemical_potential_shifted_by_eV": {"-0.2": 10.8, "-0.1": 9.22, "+0.1": 7.93, "+0.2": 8.0}, "conductivity_over_the_bulk's_if_all_states_had_one_lifetime": 0.729}}, "density_of_states_at_the_chemical_potential_per_eV_and_atom_of_the_conductor": 0.496, "the_bulk's_density_of_states": 0.367}}, "agreement_on_the_conductance_per_area": {"[11-20]": {"range_across_methods_as_percent_of_their_mean": 14, "it_is": "within 3% of the bulk's in at least one method"}, "[1-100]": {"range_across_methods_as_percent_of_their_mean": 17, "it_is": "below the bulk's in every method"}}, "inside_the_film": {"about": "In r²SCAN. The shares of the conductance along [11-20] weigh each state by its projections on the atoms' spheres, which favour d orbitals.", "layers": 6, "spacings_of_the_top_layers_in_the_bulk_and_here_A": [[1.261, 1.255], [1.261, 1.251], [2.374, 2.35]], "percent_of_the_conductance_by_layer_from_the_top": [["Ta", 22.3], ["N", 5.4], ["Ta", 22.4], ["Ta", 22.3], ["N", 5.4], ["Ta", 22.2]]}, "structure_in_r²SCAN": {"repeat_A": [[3.0754, 0.0, 0.0], [1.5377, 2.6633, 0.0]], "currents'_directions": {"[11-20]": [1.0, 0.0, 0.0], "[1-100]": [0.0, -1.0, 0.0]}, "atoms_A": [["Ta", 3.075, 1.776, 7.518], ["N", 4.613, 2.663, 8.774], ["Ta", 1.538, 0.888, 10.025], ["Ta", 3.075, 1.776, 12.375], ["N", 4.613, 2.663, 13.626], ["Ta", 1.538, 0.888, 14.882]]}, "run_times": ["r²SCAN relaxation of a bulk crystal, in VASP, 2 runs (3 atoms): 51 to 266 s each on 16 vCPUs (AMD EPYC).", "r²SCAN bands of a bulk crystal, in VASP (3 atoms): 279 s on 32 vCPUs (Intel Xeon).", "PBEsol relaxation of a bulk crystal, in VASP, 2 runs (3 atoms): 14 to 103 s each on 16 vCPUs (AMD EPYC).", "PBEsol bands of a bulk crystal, in VASP (3 atoms): 78 s on 32 vCPUs (AMD EPYC).", "RPBE relaxation of a bulk crystal, in VASP, 2 runs (3 atoms): 65 to 81 s each on 16 vCPUs (AMD EPYC).", "RPBE bands of a bulk crystal, in VASP (3 atoms): 139 s on 32 vCPUs (AMD EPYC).", "PBEsol bands with spin–orbit coupling of a bulk crystal, in VASP (3 atoms): 361 s on 32 vCPUs (Intel Xeon).", "PBEsol relaxation of a film, in VASP, 2 runs (6 atoms): 59 to 191 s each on 16 vCPUs (AMD EPYC).", "r²SCAN relaxation of a film, in VASP (6 atoms): 207 s on 16 vCPUs (AMD EPYC).", "r²SCAN single point of a film, in VASP, 2 runs (6 atoms): 124 to 432 s each on 16 vCPUs (Intel Xeon).", "r²SCAN bands of a film, in VASP (6 atoms): 2,002 s on 16 vCPUs (AMD EPYC).", "r²SCAN single point of a bulk crystal, in VASP (3 atoms): 77 s on 16 vCPUs (Intel Xeon).", "PBEsol bands of a film, in VASP (6 atoms): 342 s on 16 vCPUs (AMD EPYC).", "PBEsol single point of a bulk crystal, in VASP (3 atoms): 30 s on 16 vCPUs (AMD EPYC).", "RPBE bands of a film, in VASP (6 atoms): 433 s on 16 vCPUs (AMD EPYC).", "RPBE single point of a bulk crystal, in VASP (3 atoms): 27 s on 16 vCPUs (Intel Xeon).", "PBEsol bands with spin–orbit coupling of a film, in VASP (6 atoms): 2,982 s on 16 vCPUs (AMD EPYC)."]}